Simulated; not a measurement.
{"formula": "Cs3La3ZrSe8", "space_group": "R-3m", "property": "band gap", "method": {"name": "HSE06, without phonons or spin–orbit coupling, but for the values that name the coupling", "program": "dft", "known_error": "In our tests on 150 semiconductors to which it gave 1 to 4 eV, HSE06 missed the measured gap by 0.3 eV on average, and was up to about 1 eV too narrow in ionic ones."}, "notes": ["The change that spin–orbit coupling makes to the gap is from HSE06 made self-consistent with it.", "In our tests on 16 gaps under 4 eV, HSE06 with the coupling was 0.2 eV narrower than measured on average, and it can be 1 eV narrower in an ionic crystal."], "values": {"band_gap_eV": 2.41, "gap_type": "direct", "valence_top_at": "Γ", "conduction_bottom_at": "Γ", "least_direct_gap_eV": 2.41, "band_gap_with_spin_orbit_eV": 2.26, "least_direct_gap_with_spin_orbit_eV": 2.26}, "structure": {"cell": {"a": 8.621, "c": 25.359}, "sites": [["Cs", "9d", 0.5, 0, 0.5], ["La", "9e", 0.5, 0, 0], ["Zr", "3a", 0, 0, 0], ["Se", "6c", 0, 0, 0.2685], ["Se", "18h", 0.1524, 0.8476, 0.0605]], "relaxed_in": "r²SCAN+rVV10", "starting_structure": "a calculated one from the Alexandria database"}, "ground_state": {"method": "r²SCAN+rVV10", "program": "dft", "energy_above_hull_meV_per_atom": 35, "band_gap_eV": 1.99, "magnetic_order": "none"}, "run_times": {"this_property": ["HSE06 single point with band energies, 2 runs (15 atoms): 23 s (25 k-points, bands at 3 k-points) and 45 s (16 k-points, bands at 2 k-points) on 16 vCPUs.", "r²SCAN+SOC single point with band energies (15 atoms, 16 k-points, with a search for the band edges over many further k-points): 25 s on 16 vCPUs (Intel Xeon).", "HSE06+SOC single point (15 atoms, 16 k-points): 86 s on 32 vCPUs (Intel Xeon).", "r²SCAN single point, 2 runs (15 atoms): 15 s (25 k-points) and 33 s (108 k-points) on 4 vCPUs (Intel Xeon).", "r²SCAN single point with band energies (15 atoms, 25 k-points, bands at 28 k-points): 11 s on 16 vCPUs (Intel Xeon).", "r²SCAN single point with band energies (15 atoms, 25 k-points, bands at 3 k-points): 12 s on 4 vCPUs (Intel Xeon).", "Together these used 78 vCPU-minutes."]}}